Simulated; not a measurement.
{"formula": "Zr4InGeN2", "space_group": "P-6m2", "property": "Bader charges", "method": {"name": "r²SCAN, with Bader's analysis of the density", "program": "our DFT code", "known_error": "In our tests on over 100 crystals, our DFT code's and VASP's mean charges of an element differed by 0.01 e in the median, and by about 0.3 e at most, in perchlorates, where our DFT code's match a calculation with all the electrons."}, "notes": ["Sites are numbered by element in the order of the structure's list, and are given only where an element's atoms differ by 0.05 e or more.", "A Bader charge is not an oxidation state: in a salt it's usually smaller, and in an alloy it also counts how the atoms share the space.", "Our own script averages the atoms' charges, and gives any maximum of the density on a bond between two like atoms of a non-metal or metalloid to those atoms.", "Electrons between the atoms, as in an electride, count as an atom's unless the density has a maximum there."], "values": {"mean_charges_e": {"Zr": 1.54, "In": -0.96, "Ge": -1.22, "N": -1.98}, "charges_of_unlike_sites_e": {"Zr1": 1.6, "Zr2": 1.47}, "mean_basin_volumes_Å3": {"Zr": 14.3, "In": 27.5, "Ge": 23.5, "N": 12.6}}, "structure": {"cell": {"a": 3.292, "c": 14.212}, "sites": [["Zr", "2g", 0, 0, 0.3503], ["Zr", "2h", "1/3", "2/3", 0.1745], ["In", "1a", 0, 0, 0], ["Ge", "1d", "1/3", "2/3", 0.5], ["N", "2i", "2/3", "1/3", 0.2612]], "relaxed_in": "r²SCAN", "starting_structure": "a calculated one from the Open Quantum Materials Database"}, "ground_state": {"method": "r²SCAN", "program": "our DFT code", "energy_above_hull_meV_per_atom": 98, "magnetic_order": "none"}, "run_times": {"this_property": ["Our DFT code, r²SCAN single point with Bader charges (8 atoms, 900 k-points): 22 s on 4 vCPUs (AMD EPYC)."]}}